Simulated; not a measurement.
{"formula": "Ag3Ru(NH3)6(CN)6·2H2O", "space_group": "P-1", "property": "Mössbauer parameters", "of": {"nucleus": "99Ru"}, "method": {"name": "r²SCAN+rVV10", "program": "dft", "known_error": "In our tests its isomer shifts missed 11 measured ones by 0.06 mm/s on average, of a range of 1.9."}, "notes": ["The parameters are for atoms at rest. Velocities are for the γ ray of 89.4 keV. The coupling is eQVzz, for the excited level's tabulated quadrupole moment Q of +231 mb (Stone, IAEA, INDC(NDS)-0833, 2021).", "The hyperfine field rests on the calculated magnetic order, leaves out its orbital and dipolar parts, which can be as large, and isn't given as a value. In our tests on two oxides, with parallel spins, it was 0.9 and 2.9 times the measured one.", "The isomer shift is against Ru metal, from the density at the nucleus by a straight line that is fitted to the measured shifts of 11 sites. Four of those are complex ions, which we calculated in salts of our own choice. We haven't compared this nucleus's calculated couplings with measured ones.", "The gradients are those of the magnetic state, whose order, uneven filling of the orbitals or slight distortion can give a site a gradient or an asymmetry that the structure's symmetry forbids.", "The gradient at Ru depends on how its open d shell is filled, which spin–orbit coupling, left out here, can change. In our tests on four salts of Fe with nearly degenerate d orbitals, the splittings were mostly 1.6 to 3 times too large.", "Where the asymmetry is near 1, the signs and Vzz's axis say little.", "The remaining notes are on the crystal's structure and ground state.", "Without a U, the gap in r²SCAN+rVV10 of a compound with moments on an open d shell can be several times too narrow.", "r²SCAN+rVV10 can choose the wrong magnetic order, or give one to a crystal that really has none."], "caution": "The crystal's structure or ground state is in some doubt; see the notes after the results.", "values": {"sites": {"Ru": {"isomer_shift_mm_per_s": -0.39, "quadrupole_coupling_mm_per_s": 1.57, "Vzz_1e21_V_per_m2": 20.3, "asymmetry": 0.86, "Vzz_axis": "at 51° to its shortest bond (to N)", "contact_hyperfine_field_T": null}}}, "structure": {"cell": {"a": 6.967, "b": 7.892, "c": 8.874, "alpha": 88.73, "beta": 89.77, "gamma": 74.03}, "sites": [["Ag", "1a", 0, 0, 0], ["Ag", "2i", 0.439, 0.7999, 0.9683], ["Ru", "1g", 0, 0.5, 0.5], ["C", "2i", 0.0908, 0.2119, 0.0647], ["C", "2i", 0.3829, 0.9396, 0.7681], ["C", "2i", 0.4678, 0.6614, 0.1688], ["O", "2i", 0.1781, 0.9691, 0.3755], ["N", "2i", 0.0226, 0.3595, 0.7081], ["N", "2i", 0.1526, 0.3258, 0.1057], ["N", "2i", 0.1397, 0.6798, 0.5917], ["N", "2i", 0.2819, 0.3427, 0.4354], ["N", "2i", 0.3501, 0.0155, 0.653], ["N", "2i", 0.4883, 0.5852, 0.284], ["H", "2i", 0.051, 0.5588, 0.2091], ["H", "2i", 0.0463, 0.7719, 0.6572], ["H", "2i", 0.0357, 0.7455, 0.2957], ["H", "2i", 0.1665, 0.3107, 0.7438], ["H", "2i", 0.1866, 0.7513, 0.509], ["H", "2i", 0.2688, 0.2884, 0.3336], ["H", "2i", 0.237, 0.995, 0.4695], ["H", "2i", 0.2611, 0.616, 0.6554], ["H", "2i", 0.2906, 0.9367, 0.3077], ["H", "2i", 0.3431, 0.2418, 0.5095], ["H", "2i", 0.3801, 0.416, 0.4167]], "relaxed_in": "r²SCAN+rVV10", "starting_structure": "a calculated one from the Materials Cloud three-dimensional crystals database, as copied in the data set Massive Atomic Diversity"}, "ground_state": {"method": "r²SCAN+rVV10", "program": "dft", "energy_above_hull_meV_per_atom": 163, "magnetic_order": "ferromagnetic", "kind_of_order_is_decided_in_this_method": false}, "notes_on_the_results": {"notes": ["At Ru the calculation gives a contact hyperfine field of −21.2 T, counted as positive along the crystal's net spin moment.", "By Löwdin's projections, Ru's d orbitals hold 6.59 electrons, and dxy + dx²−y² − (dxz + dyz)/2 − dz² is +0.65, with z along the axis of Vzz. These counts move charge from anions to cations, so they compare only between sites with like neighbours, and to about 0.03 electron. A positive imbalance makes Vzz more positive, but uneven p orbitals, which aren't counted, often outweigh it.", "The remaining notes are on the crystal's structure and ground state.", "The crystal's relaxation moved far from the starting structure.", "The magnetic order is undecided, since the lowest states are too close to rank with confidence.", "The ground state leaves out spin–orbit coupling, which is strong on Ru, and can change or remove the moments, and with them the order and any gap."]}, "run_times": {"this_property": ["r²SCAN+rVV10 single point with electric field gradients (46 atoms, 120 k-points, spin-polarised): 91 s on 16 vCPUs (Intel Xeon).", "r²SCAN+rVV10 single point (46 atoms, 120 k-points, spin-polarised): 2.9 min on 16 vCPUs (Intel Xeon).", "Together these used 70 vCPU-minutes."]}}